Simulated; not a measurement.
{"formula": "MnFe4B2P", "space_group": "I4/mcm", "property": "electric field gradients and quadrupole couplings", "method": {"name": "r²SCAN", "program": "dft", "known_error": "In our tests on 74 crystals, none a known magnet or with a U, 83 quadrupole couplings lay typically 10% from the measured ones, but small ones can be far off, and in four salts with nearly degenerate d orbitals Fe's Mössbauer splittings were mostly 1.6 to 3 times too large."}, "notes": ["The gradients are for atoms at rest. Vzz is the tensor's principal value of largest size. A coupling is the size of eQVzz/h, for the isotope's tabulated quadrupole moment Q (Stone, IAEA, INDC(NDS)-0833, 2021).", "The gradients are those of the magnetic state, whose order, uneven filling of the orbitals or slight distortion can give a site a gradient or an asymmetry that the structure's symmetry forbids. Where it makes a site's atoms differ, the largest is given. An NQR line leaves out the hyperfine field of that order, which would split it.", "The remaining notes are on the crystal's structure and ground state.", "r²SCAN puts the magnetic metals Cr, Fe and Co too low in energy beside many of their compounds, so one that has been made can seem unstable, most of all where that element is among its competing phases.", "r²SCAN can give a metal moments that are too large, or that the real one lacks, and can choose the wrong order."], "caution": "Some of these results are doubtful; see the notes after them.", "values": {"sites": {"Mn": {"Vzz_1e21_V_per_m2": 4.5, "asymmetry": 0.0, "isotope": "55Mn", "quadrupole_coupling_size_MHz": 35.9, "highest_NQR_line_MHz": 10.8}, "Fe": {"Vzz_1e21_V_per_m2": 2.39, "asymmetry": 0.23}, "B": {"Vzz_1e21_V_per_m2": -0.18, "asymmetry": 0.59, "Vzz_axis": "at right angles to c", "isotope": "11B", "quadrupole_coupling_size_MHz": 0.172, "highest_NQR_line_MHz": 0.091}, "P": {"Vzz_1e21_V_per_m2": 1.62, "asymmetry": 0.0}}}, "structure": {"cell": {"a": 5.515, "c": 10.255}, "sites": [["Mn", "4c", 0, 0, 0], ["Fe", "16l", 0.1686, 0.6686, 0.1407], ["B", "8h", 0.3829, 0.8829, 0], ["P", "4a", 0, 0, 0.25]], "relaxed_in": "r²SCAN", "starting_structure": "a calculated one from the Materials Project"}, "ground_state": {"method": "r²SCAN", "program": "dft", "energy_above_hull_meV_per_atom": 38, "magnetic_order": "ferromagnetic"}, "notes_on_the_results": {"notes": ["By Löwdin's projections, B's p orbital along the axis of Vzz holds 0.99 electrons, and the two across it 0.96 each on average. These counts move charge from anions to cations, so they compare only between sites with like neighbours, and to about 0.03 electron. In our tests an imbalance of under 0.2 electron followed the gradient poorly.", "At Mn, Fe and P, a coarser mesh of k-points may change the gradient by up to a quarter, or by 0.04 × 10²¹ V/m² where it is small."]}, "run_times": {"this_property": ["r²SCAN single point with electric field gradients, 2 runs (16 atoms, spin-polarised): 24 s (600 k-points) and 51 s (1,152 k-points) on 16 vCPUs (AMD EPYC).", "r²SCAN single point (16 atoms, 600 k-points, spin-polarised): 32 s on 16 vCPUs (AMD EPYC).", "Together these used 29 vCPU-minutes."]}}